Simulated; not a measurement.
{"formula": "TbWB4", "space_group": "Pbam", "property": "electronic permittivity and Born charges", "method": {"name": "HSE06 perturbation theory, with the ions held, on the structure from r²SCAN", "program": "our DFT code", "known_error": "In our tests of HSE06 on 19 crystals without moments, the electronic permittivity was typically 2% from the measured one, and at worst 35% too low, but no tested crystal had 4f in the core."}, "notes": ["The structure's stability wasn't tested in HSE06.", "The values leave out spin–orbit coupling.", "The remaining notes are on the crystal's structure and ground state.", "Tb is calculated as trivalent, with its 4f electrons held in the core, so their moment and levels are left out. Its PAW file is pslibrary's, regenerated with an added f projector that was set by agreement with VASP.", "In an intermetallic compound, boride, carbide or silicide of a transition metal, the gap in r²SCAN can be too wide as well as too narrow.", "The ground state's values with spin–orbit coupling are our DFT code's without it, plus the changes that VASP finds in r²SCAN, since our DFT code can't add it with our PAW files that hold 4f electrons in the core."], "caution": "Some of these results are doubtful; see the notes after them.", "structure": {"cell": {"a": 6.034, "b": 11.665, "c": 3.627}, "sites": [["Tb", "4g", 0.127, 0.1495, 0], ["W", "4g", 0.1296, 0.4161, 0], ["B", "4h", 0.0242, 0.6928, 0.5], ["B", "4h", 0.1135, 0.5471, 0.5], ["B", "4h", 0.1344, 0.968, 0.5], ["B", "4h", 0.2144, 0.814, 0.5]], "relaxed_in": "r²SCAN", "starting_structure": "a calculated one from the Materials Project"}, "values": {"electronic_permittivity": null, "refractive_index": null, "principal_refractive_indices": null, "birefringence": null, "reflectance_below_the_gap": null, "electronic_polarisability_Å3_per_formula_unit": null, "electronic_permittivity_tensor": null, "born_charges_e": null}, "ground_state": {"method": "r²SCAN", "program": "our DFT code", "energy_above_hull_meV_per_atom": 0, "magnetic_order_without_4f_moments": "none"}, "notes_on_the_results": {"notes": ["The numbers that follow are only as calculated, and are too unsure to count as results. The response to a field didn't converge with the k-points of our usual mesh, and no finer one was run.", "Electronic permittivity ε∞, with the ions held: 24.07 along a, 20.48 along b and 22.43 along c, with a mean of 22.33. Well below the gap and above the vibrations, the mean gives a refractive index of 4.725, and the birefringence is 0.381.", "Born charges in e, as means over directions: Tb +4.00 (principal values +3.16, +3.82 and +5.00), W −3.42 (principal values −5.20, −2.70 and −2.37), B1 +0.04 (principal values −0.50, +0.12 and +0.49), B2 −0.26 (principal values −1.13, −0.06 and +0.42), B3 +0.04 (principal values −0.38, +0.11 and +0.39), B4 −0.39 (principal values −1.49, −0.31 and +0.62).", "Where the gap without exact exchange is narrow or closed, as it is here, HSE06's electronic permittivity can be far off."]}, "run_times": {"this_property": ["Our DFT code, HSE06 single point (24 atoms, 30 k-points): 1.7 min on 16 vCPUs (Intel Xeon).", "Our DFT code, HSE06 DFPT permittivity and Born charges with their ground state (24 atoms, 30 k-points): 19 min on 16 vCPUs (Intel Xeon).", "Together these used 5.4 vCPU-hours."]}}